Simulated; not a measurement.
{"formula": "LaZnNiFeO6", "space_group": "Cm", "property": "magnetic moments under pressure", "method": {"name": "r²SCAN+U (U = 2.4 eV on Ni and 2.5 eV on Fe), from cells of slightly less and more volume with the shape and atoms relaxed, at 0 K", "program": "dft", "known_error": "In our tests of r²SCAN on three strongly magnetic metals, the net moment's fall with pressure was within 12% of the measured one in two of them, but three times too small in YFe₂, and in 29 crystals whose d ln m/d ln V was 1 or more, another meta-GGA found no magnetic order in half, and typically differed by a factor of two in the rest."}, "notes": ["The remaining notes are on the crystal's structure and ground state.", "r²SCAN+U can choose the wrong magnetic order, or give one to a crystal that really has none."], "caution": "The crystal's structure or ground state is in some doubt; see the notes after the results.", "values": {"log_moment_slope_with_log_volume": 0.42, "hydrostatic_bulk_modulus_GPa": 178}, "structure": {"cell": {"a": 9.097, "b": 5.451, "c": 5.232, "beta": 124.93}, "sites": [["La", "2a", 0, 0, 0], ["Zn", "2a", 0.4987, 0, 0.4589], ["Ni", "2a", 0.2511, 0, 0.7406], ["Fe", "2a", 0.7483, 0, 0.2402], ["O", "2a", 0.507, 0, 0.8578], ["O", "2a", 0.991, 0, 0.5533], ["O", "4b", 0.1905, 0.2768, 0.4499], ["O", "4b", 0.3034, 0.2325, 0.0764]], "relaxed_in": "r²SCAN+U (U = 2.4 eV on Ni and 2.5 eV on Fe)", "starting_structure": "a calculated one from the Alexandria database"}, "ground_state": {"method": "r²SCAN+U", "program": "dft", "energy_above_hull_meV_per_atom": 132, "magnetic_order": "ferromagnetic"}, "notes_on_the_results": {"notes": ["With 2% less and more volume (steps of 0.02 in ln V), and the shape and atoms relaxed, in the same magnetic order, the pressure changes by +3.74 and −3.39 GPa, which is a bulk modulus of 178 GPa. Each 1% of volume changes a by 0.36%, b by 0.31% and c by 0.27%, and the angles too.", "The integral of the spin density's size, which is 0.57 μB per atom, changes by −0.82% when squeezed and by +0.85% when stretched, so d ln m/d ln V is 0.42. The net moment doesn't change.", "The remaining notes are on the crystal's structure and ground state.", "The crystal's relaxation began in space group Pc with 20 atoms in the primitive cell, and ended within 0.03 Å of the higher symmetry of space group Cm.", "The crystal comes out as a metal with its U, which suits insulators: a U favours moments, and an order of charges or orbitals that would open a gap can be missed."]}, "run_times": {"this_property": ["r²SCAN+U relaxation in a fixed cell, 7 runs (20 atoms, 420 k-points, spin-polarised): from 92 s (4 steps) to 4.4 min (3 steps) on 16 vCPUs, summing to 19 min."]}}